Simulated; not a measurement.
{"formula": "SrNpO3", "space_group": "Imma", "property": "magnetic ground state among collinear orders", "method": {"name": "r²SCAN+U (U = 1 eV on Np)", "program": "dft", "known_error": "Our tests don't give its error for the magnetic order of a compound of Np or Pu, and it can choose the wrong order, or give one to a crystal that really has none."}, "notes": ["The moments are spins alone, and a site's is that within a sphere whose radius is about 0.4 of its atom's shortest bond.", "The values with spin–orbit coupling rest on a further run, with no atom moved and the spins started along c. All the others leave it out. A small change in an actinide's spin doesn't show that the coupling matters little.", "The moments on neptunium are the spins alone, without the orbital moment, which opposes the spin and is usually as large or larger. The real moments on neptunium, and their order, may be quite different, or they may vanish.", "With spin–orbit coupling a gap in r²SCAN+U is usually too narrow, so it needn't be nearer the real one than the gap without."], "caution": "Some of these results are doubtful; see the notes after them.", "structure": {"cell": {"a": 6.13, "b": 8.607, "c": 6.106}, "sites": [["Sr", "4e", 0, 0.25, 0.4763], ["Np", "4a", 0, 0, 0], ["O", "4e", 0, 0.25, 0.8846], ["O", "8g", 0.25, 0.0667, 0.25]], "relaxed_in": "r²SCAN+U (U = 1 eV on Np)", "starting_structure": "a calculated one, made by putting other elements into a structure from the Materials Project or the Crystallography Open Database and relaxing it with the learned potential PET-OMat"}, "values": {"magnetic_order": "antiferromagnetic", "kind_of_order_is_decided_in_this_method": true, "net_moment_μB_per_formula_unit": 0.0, "site_moments_μB": {"Np": [2.6, -2.6]}, "with_spin_orbit": {"sizes_of_spin_moments_μB": {"Np": 2.47}}, "without_it_on_the_same_k_points": {"sizes_of_spin_moments_μB": {"Np": 2.6}}, "list_of_orders": [{"order": "the ground state's order (spins opposed in all of the Np–Np pairs at 4.30 Å and all at 4.33 Å)", "energy_meV_per_magnetic_atom": -1.4}, {"order": "spins opposed in all of the Np–Np pairs at 4.30 Å and half at 4.33 Å", "energy_meV_per_magnetic_atom": -0.8}, {"order": "spins opposed in none of the Np–Np pairs at 4.30 Å and all at 4.33 Å", "energy_meV_per_magnetic_atom": -0.5}, {"order": "spins opposed in half of the Np–Np pairs at 4.30 Å and half at 4.33 Å", "energy_meV_per_magnetic_atom": -0.3}, {"order": "parallel spins", "energy_meV_per_magnetic_atom": 0}]}, "ground_state": {"method": "r²SCAN+U", "program": "dft", "energy_above_hull_meV_per_atom": 26}, "notes_on_the_results": {"notes": ["By their coarse meshes of k-points, the list's energies can be several meV off.", "Another structure of this formula, one from OQMD in space group Pnma, lies 20 meV per atom below the crystal.", "Spins are opposed in all of the Np–Np pairs at 4.30 Å and in all at 4.33 Å. The spins form alternating (110) layers, 2.5 Å apart. The pairs that O bridges at over 140° are Np–O–Np at 4.30 Å (144°) and 4.33 Å (150°), all opposed.", "This is the lowest state found from eight collinear starts. The list's distances and energies, per Np, are from rougher runs with fewer k-points, on the structure relaxed from parallel spins. With the full k-points, and relaxed only where that promised a gain, this state lies 1.5 meV per Np below parallel spins. Relaxing this order promised next to no gain, so its structure is the one to which the parallel start relaxed. The list leaves out further states, from −0.2 up.", "The electrons with a U may settle in several states, and this is the lowest that a search found in this cell."]}}